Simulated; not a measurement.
{"formula": "MnFePd3", "space_group": "C2/m", "property": "Bader charges", "method": {"name": "r²SCAN, with Bader's analysis of the density", "program": "our DFT code", "known_error": "In our tests on over 100 crystals, our DFT code's and VASP's mean charges of an element differed by 0.01 e in the median, and by about 0.3 e at most, in perchlorates, where our DFT code's match a calculation with all the electrons."}, "notes": ["Sites are numbered by element in the order of the structure's list, and are given only where an element's atoms differ by 0.05 e or more.", "A Bader charge is not an oxidation state: in a salt it's usually smaller, and in an alloy it also counts how the atoms share the space.", "Our own script averages the atoms' charges, and gives any maximum of the density on a bond between two like atoms of a non-metal or metalloid to those atoms.", "Electrons between the atoms, as in an electride, count as an atom's unless the density has a maximum there.", "The remaining notes are on the crystal's structure and ground state.", "r²SCAN puts the magnetic metals Cr, Fe and Co too low in energy beside many of their compounds, so one that has been made can seem unstable, most of all where that element is among its competing phases.", "r²SCAN can give a metal moments that are too large, or that the real one lacks, and can choose the wrong order."], "structure": {"cell": {"a": 13.528, "b": 3.958, "c": 5.426, "beta": 97.02}, "sites": [["Mn", "4i", 0.1991, 0, 0.3438], ["Fe", "4i", 0.4084, 0, 0.9694], ["Pd", "4i", 0.0035, 0, 0.2471], ["Pd", "4i", 0.2037, 0, 0.849], ["Pd", "4i", 0.3945, 0, 0.4599]], "relaxed_in": "r²SCAN", "starting_structure": "a calculated one from the Alexandria database"}, "values": {"mean_charges_e": {"Mn": 0.84, "Fe": 0.64, "Pd": -0.49}, "charges_of_unlike_sites_e": {"Pd1": -0.42, "Pd2": -0.58, "Pd3": -0.49}, "mean_basin_volumes_Å3": {"Mn": 10.9, "Fe": 11.3, "Pd": 16.6}}, "ground_state": {"method": "r²SCAN", "program": "our DFT code", "energy_above_hull_meV_per_atom": 41, "magnetic_order": "antiferromagnetic"}, "run_times": {"this_property": ["Our DFT code, r²SCAN single point with Bader charges (20 atoms, 324 k-points, spin-polarised): 1.7 min on 16 vCPUs (AMD EPYC)."]}}